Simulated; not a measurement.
{"formula": "HfMn", "space_group": "Fd-3m", "property": "pair of antisites", "of": {"defect": "Hf and Mn on each other's sites", "charge": 0}, "method": {"name": "r²SCAN supercell, relaxed in a fixed cell", "program": "dft", "known_error": "It wasn't checked against measurement; in our tests larger cells changed it by up to 0.52 eV, and may change it by more where the two atoms aren't neighbours or leave their sites."}, "notes": ["Two nearby atoms of unlike elements, from among Hf and Mn, were exchanged in a ferrimagnetic supercell of 96 atoms that repeats every 11.9 Å, and all atoms were relaxed in the fixed cell.", "An element's sites are numbered in the order in which the structure lists them.", "The values leave out spin–orbit coupling.", "The remaining notes are on the crystal's structure and ground state.", "r²SCAN can give a metal moments that are too large, or that the real one lacks, and can choose the wrong order.", "r²SCAN's large moments on Mn made several metals' volumes over 5% too large in our tests."], "caution": "The crystal's structure or ground state is in some doubt; see the notes after the results.", "structure": {"origin_choice": 2, "cell": {"a": 11.902}, "sites": [["Hf", "48f", 0.4314, 0.125, 0.125], ["Mn", "16c", 0, 0, 0], ["Mn", "32e", 0.2065, 0.2065, 0.2065]], "relaxed_in": "r²SCAN", "starting_structure": "a calculated one from the Materials Project"}, "values": {"energy_to_exchange_two_nearby_atoms_eV": 1.18}, "ground_state": {"method": "r²SCAN", "program": "dft", "energy_above_hull_meV_per_atom": 13, "magnetic_order": "ferrimagnetic", "kind_of_order_is_decided_in_this_method": false}, "notes_on_the_results": {"notes": ["The cheapest pair is Hf–Mn2 (2.75 Å), whose exchange takes 1.18 eV.", "The mean distance to the atoms that were nearest to each site goes from 2.96 to 2.91 Å with Mn on Hf's site (5 Mn and 1 Hf, which end at 2.79 to 3.04 Å) and from 2.70 to 2.78 Å with Hf on Mn2's site (7 Mn and 2 Hf, which end at 2.58 to 2.91 Å).", "The exchanged atoms' moments: Mn −3.8 μB, against +2.6 on its own site. Each is counted in a sphere whose size follows the atom's shortest bond, so part of a change can come from that. It changes the crystal's net moment by −5.12 μB.", "A learned potential (PET-OMat) gave DFT its first guesses, and found no other low minimum by pushing the atoms around this pair, leaving aside any in which it goes back. Also relaxed: Hf–Mn1 (2.98 Å), 0.12 eV higher; Hf–Mn2 (2.92 Å), 0.13 eV higher; Hf–Mn2 (3.04 Å), 0.24 eV higher; Hf–Mn1 (3.01 Å), 0.26 eV higher; Hf–Mn2 (2.99 Å), 0.26 eV higher; Hf–Mn1 (3.06 Å), 0.28 eV higher; Hf–Mn2 (2.87 Å), 0.28 eV higher; Hf–Mn2 (2.97 Å), 0.36 eV higher; Hf–Mn1 (4.77 Å), 0.43 eV higher. Part of that comparison is only on the relaxation's coarser k-points.", "The remaining notes are on the crystal's structure and ground state.", "The magnetic order is undecided, since the lowest states are too close to rank with confidence.", "In its magnetic order, a distortion strains the crystal by up to 0.6% and shifts atoms by up to 0.08 Å, which is averaged out in the structure that is given."]}, "run_times": {"this_property": ["The learned potential PET-OMat, relaxations of a supercell with an antisite pair (96 atoms, 10 defect positions): 41 s on 16 vCPUs (Intel Xeon).", "r²SCAN relaxation in a fixed cell, 10 runs (96 atoms, 3×3×3 k-mesh, spin-polarised): from 9.7 min (5 steps) to 18 min (6 steps) on 32 vCPUs (AMD EPYC), summing to 2.4 h.", "r²SCAN relaxation in a fixed cell, 3 runs (96 atoms, 3×3×3 k-mesh, spin-polarised): from 22 s to 32 s (both of those: 5 steps) on one H100 GPU, summing to 84 s.", "r²SCAN relaxation in a fixed cell (96 atoms, 3×3×3 k-mesh, spin-polarised, 6 steps): 21 min on 16 vCPUs (AMD EPYC).", "r²SCAN single point, 6 runs (spin-polarised): from 67 s (24 atoms, 432 k-points) to 13 min (96 atoms, 3×3×3 k-mesh) on 16 vCPUs (AMD EPYC), summing to 59 min.", "r²SCAN single point (24 atoms, 108 k-points, spin-polarised): 2.8 min on 4 vCPUs (Intel Xeon Platinum 8375C).", "r²SCAN single point, 7 runs (96 atoms, spin-polarised): from 8.9 min (3×3×3 k-mesh) to 21 min (108 k-points) on 32 vCPUs, summing to 82 min.", "r²SCAN single point (96 atoms, 3×3×3 k-mesh, spin-polarised): 15 s on one H100 GPU.", "Together these used 142 vCPU-hours and 99 s of an H100.", "Its runs, timed or not, include those on the perfect crystal."]}}